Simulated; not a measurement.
{"formula": "C6H13Cl2NO5", "space_group": "P2_1", "property": "refractive index and optical absorption", "method": {"name": "r²SCAN+rVV10 by independent particles, moved to HSE06's gap, without excitons, local fields, phonons or spin–orbit coupling", "program": "dft", "known_error": "In our tests on three crystals of molecules or rare-gas atoms the refractive index was 6 to 9% too high, partly because their relaxed cells are denser than the measured ones."}, "notes": ["The onsets rest on HSE06's gap, which is too narrow in such crystals, and leave out excitons, which lower a real edge and so take back much of that error, or reverse it. In our two tests, that gap lay 0.3 and 0.4 eV above the measured edge of absorption.", "The remaining notes are on the crystal's structure and ground state.", "In a crystal of molecules, the gap in r²SCAN+rVV10 was typically 35 to 45% narrower than by G₀W₀ in our tests."], "values": {"refractive_index_at_long_wavelengths": 1.61, "electronic_permittivity": 2.59, "refractive_index_at_589_nm": 1.62, "refractive_index_at_589_nm_by_polarisation": {"perpendicular to the ab plane": 1.59, "along b": 1.63, "along a": 1.65}, "birefringence_at_long_wavelengths": 0.052, "birefringence_at_589_nm": 0.056, "abbe_number": 62, "onset_of_direct_absorption_at_1_per_μm_eV": 6.24, "onset_above_band_gap_eV": 0.04, "onset_of_direct_absorption_at_10_per_μm_eV": 6.57, "direct_absorption_at_589_nm_per_μm": 0, "efficiency_of_an_ideal_solar_cell_0.5_μm_thick_by_direct_absorption_percent": 0.0}, "structure": {"cell": {"a": 8.519, "b": 6.073, "c": 9.594, "beta": 96.62}, "sites": [["C", "2a", 0.0879, 0, 0.3563], ["C", "2a", 0.193, 0.3649, 0.2833], ["C", "2a", 0.2273, 0.1599, 0.3742], ["C", "2a", 0.3002, 0.6917, 0.9305], ["C", "2a", 0.331, 0.8536, 0.8129], ["C", "2a", 0.3778, 0.0474, 0.3378], ["H", "2a", 0.0524, 0.9764, 0.244], ["H", "2a", 0.0788, 0.4351, 0.3011], ["H", "2a", 0.1057, 0.6786, 0.634], ["H", "2a", 0.1242, 0.8404, 0.4014], ["H", "2a", 0.1695, 0.3414, 0.5474], ["H", "2a", 0.1858, 0.3162, 0.1729], ["H", "2a", 0.2537, 0.0935, 0.5914], ["H", "2a", 0.3651, 0.3038, 0.544], ["H", "2a", 0.3557, 0.9789, 0.2316], ["H", "2a", 0.4017, 0.5, 0.2636], ["H", "2a", 0.3726, 0.7468, 0.4096], ["H", "2a", 0.3955, 0.694, 1.016], ["H", "2a", 0.4721, 0.1692, 0.3395], ["O", "2a", 0.0409, 0.5723, 0.5739], ["O", "2a", 0.2294, 0.8694, 0.7076], ["O", "2a", 0.3091, 0.5299, 0.3141], ["O", "2a", 0.4306, 0.8829, 0.4373], ["O", "2a", 0.4578, 0.9569, 0.8356], ["N", "2a", 0.255, 0.2292, 0.5248], ["Cl", "2a", 0.122, 0.765, 0.9997], ["Cl", "2a", 0.2915, 0.4156, 0.8651]], "relaxed_in": "r²SCAN+rVV10", "starting_structure": "a measured one from the Crystallography Open Database"}, "ground_state": {"method": "r²SCAN+rVV10", "program": "dft", "energy_above_hull_meV_per_atom": 214, "magnetic_order": "none"}, "notes_on_the_results": {"notes": ["Every transition is moved up by 1.27 eV, which makes the least direct gap 6.24 eV, as in HSE06. The band gap in HSE06 is 6.20 eV, and without phonons nothing is absorbed between the two.", "The transition across r²SCAN+rVV10's least direct gap, at Γ, is weak: its Kane energy 2|p|²/m is 0.09 eV, as a mean over polarisations. That is summed over the 2 transitions within about 0.03 eV of the lowest. The first transition at that point whose mean Kane energy is 1 eV or more lies 2.19 eV higher.", "Some polarisation reaches 1 per μm at 6.24 eV, and at 6.37 eV all of them do, a spread of 0.13 eV. The first polarisation lies at 31° from c and the last at 21° from c, 53° apart.", "Up to 13 eV, the mean ε₂, smoothed by 0.1 eV, has peaks of 1.2 at 7.2 eV, 1.2 at 8.6 eV, 2.4 at 10.3 eV and 3.4 at 12.2 eV.", "The remaining notes are on the crystal's structure and ground state.", "Its volume ends 5% smaller than in the measured structure from which it began. The calculation leaves out thermal and zero-point expansion."]}, "run_times": {"this_property": ["HSE06 single point with band energies (54 atoms, 12 k-points, bands at 9 k-points): 67 s on 16 vCPUs (Intel Xeon).", "r²SCAN+rVV10 single point with independent-particle optics (54 atoms, 36 k-points, 18-point k-mesh for the optics, 210 bands, k·p interpolation between the k-points): 18 s on 16 vCPUs (AMD EPYC).", "r²SCAN+rVV10 single point with independent-particle optics (54 atoms, 36 k-points, 1 k-point for the optics, 85 empty bands): 36 s on 16 vCPUs (Intel Xeon).", "Together these used 32 vCPU-minutes."]}}